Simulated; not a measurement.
{"formula": "Ca2La2Rh", "space_group": "P4/mmm", "property": "plasma frequency and Fermi velocity", "method": {"name": "r²SCAN", "program": "The DFT code and BoltzTraP2 26.3.1", "known_error": "In our tests on 28 metals, its plasma frequencies missed the measured ones by 13% in the median and were mostly too high, most of all in the magnets Fe and FeSn, at 1.7 and 2.6 times the measured."}, "notes": ["BoltzTraP2 interpolated the bands from 292 irreducible k-points. The sums over the Fermi surface are at 300 K, without spin–orbit coupling. The plasma frequency is Drude's, unscreened. All electrons are taken to have one mean free path λ, which isn't calculated. Correlations that make electrons heavier are left out."], "structure": {"cell": {"a": 5.569, "c": 5.934}, "sites": [["Ca", "1a", 0, 0, 0], ["Ca", "1c", 0.5, 0.5, 0], ["La", "2e", 0, 0.5, 0.5], ["Rh", "1b", 0, 0, 0.5]], "relaxed_in": "r²SCAN", "starting_structure": "a calculated one from the Alexandria database"}, "values": {"plasma_frequency_eV": 2.81, "rms_fermi_velocity_1e5_m_per_s": 3.58, "resistivity_times_mean_free_path_1e-16_ohm_m2": 24.1, "lowest_plasma_frequency_eV": 2.67, "highest_plasma_frequency_eV": 2.88, "resistivity_times_mean_free_path_along_best_axis_1e-16_ohm_m2": 23.3, "resistivity_times_mean_free_path_along_worst_axis_1e-16_ohm_m2": 25.7}, "ground_state": {"method": "r²SCAN", "program": "dft", "energy_above_hull_meV_per_atom": 40, "magnetic_order": "none"}, "notes_on_the_results": {"notes": ["The plasma frequency is 2.88 eV in the ab plane and 2.67 along c, with a root mean square of 2.81. On their own k-mesh, these sums have 0.87 states per eV and atom at the Fermi level.", "The resistivity times λ is 23.3 × 10⁻¹⁶ Ω m² in the ab plane and 25.7 along c, with a harmonic mean of 24.1."]}, "run_times": {"this_property": ["r²SCAN single point with band energies, 2 runs (5 atoms, 250 k-points): 13 s (bands at 50 k-points) and 19 s (bands at 120 k-points) on 4 vCPUs (AMD EPYC).", "r²SCAN single point with band energies, 3 runs (5 atoms, 250 k-points): from 9 s (bands at 292 k-points) to 10 s (bands at 320 k-points) on 16 vCPUs (AMD EPYC), summing to 29 s.", "BoltzTraP2, band interpolation and Boltzmann transport, 3 runs (5 atoms, 6 bands): from 2 s (292 irreducible k-points) to 3 s (120 irreducible k-points) on 4 vCPUs (AMD EPYC), summing to 8 s.", "Together these used 10 vCPU-minutes."]}}